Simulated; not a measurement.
{"formula": "NiCl2", "space_group": "R-3m", "property": "relaxed structure and ground state", "method": {"name": "r²SCAN0", "program": "dft", "in_general": "The crystal is relaxed with density functional theory in a plane-wave PAW code, using r²SCAN0, a hybrid of r²SCAN with a quarter of exact exchange, with spin. DFT starts from a learned potential's guess (PET-MAD or PET-OMat) where that lies near the starting structure, and from the starting structure too where the guess goes far. A few collinear magnetic orders are tried wherever a moment survives, and the relaxation keeps the starting symmetry unless such an order lowers it. All this is at 0 K, for perfectly ordered crystals, without zero-point energy, spin–orbit coupling, a Hubbard U or long-range dispersion forces. Here r²SCAN relaxes each crystal first and searches its magnetic orders. r²SCAN0 then relaxes it again on a coarser k-mesh, and its energy is corrected to the usual mesh by the change that r²SCAN shows between the two. In HSE06, where we tested it, that leaves an error of about 2 meV per atom in an insulator, and up to 20 in a metal. Where both functionals give a crystal no moments and a gap of over 0.15 eV, and r²SCAN shows that the coarser mesh displaces its structure, that is corrected in the same way.", "caveats": ["Elemental Ni's magnetic order and energy are in doubt, since its d orbitals have several states. In our tests in HSE06, a ferromagnet of lower symmetry lay 0.05 eV per atom below the cubic one that was compared."]}, "notes": ["Elemental Ni's magnetic order and energy are in doubt, since its d orbitals have several states. In our tests in HSE06, a ferromagnet of lower symmetry lay 0.05 eV per atom below the cubic one that was compared."], "values": {"volume_Å3_per_atom": 21.16, "density_g_per_cm3": 3.39, "formation_energy_eV_per_atom": -1.558, "band_gap_eV": 5.96, "least_direct_gap_eV": 6.04, "magnetic_order": "antiferromagnetic", "net_spin_moment_μB_per_formula_unit": 0.0, "largest_atomic_spin_moment_μB": 1.73}, "structure": {"cell": {"a": 3.485, "c": 18.099}, "sites": [["Ni", "3a", 0, 0, 0], ["Cl", "6c", 0, 0, 0.2603]], "relaxed_in": "r²SCAN0", "starting_structure": "a measured one from the Crystallography Open Database", "before_relaxation": {"space_group": "R-3m", "cell": {"a": 3.483, "c": 17.4}, "sites": [["Ni", "3a", 0, 0, 0], ["Cl", "6c", 0, 0, 0.2551]]}}, "measured": ["Measured at an unlisted temperature: a = 3.483 Å and c = 17.400 Å (Ferrari et al., Acta Crystallographica 16, 846, 1963; COD 2310380). The relaxed volume is 4.1% larger. In the measured cell, the relaxed fractional coordinates put every atom within 0.09 Å of its measured place."], "notes_on_the_results": {"notes": ["Relaxed NiCl₂: space group R-3m, 3 atoms in the primitive cell, 21.16 Å³ per atom, 3.39 g/cm³", "Neighbours: Ni has 6 Cl at 2.41 Å [NiCl₆ octahedron]. Cl has 3 Ni at 2.41 Å. The shortest Ni–Ni distance is 3.49 Å.", "The strongest bonds, judged by their lengths, form layers, and the shortest contact between those is Cl–Cl at 3.94 Å.", "Formation energy: −1.558 eV per atom, from fcc Ni (space group Fm-3m, antiferromagnetic in the lowest state that our search found in r²SCAN0, unlike the real metal) and Cl₂ molecules.", "Magnetism: antiferromagnetic, with no net moment. Spins are parallel out to 6.04 Å, and opposed in all of the Ni–Ni pairs at 6.36 Å and in none at 6.97 Å. The spins form alternating (001) layers, 6.0 Å apart. The moments within atomic spheres, whose radii are about 0.4 of each atom's shortest bond and so grow with it, are Ni ±1.73, Cl ±0.12 μB. r²SCAN searched the magnetic orders from nine collinear starts, and its best with opposed spins was then relaxed in r²SCAN0, as were parallel spins. In r²SCAN0 it lies 0.3 meV per Ni below them, which is too little to rank them. In r²SCAN itself, the best order with opposed spins lies 0.9 meV per Ni below parallel spins.", "r²SCAN had relaxed the crystal to 20.82 Å³ per atom.", "Band gap (r²SCAN0): 5.96 eV, indirect. The least direct gap is 6.04 eV. That is in the zone of the magnetic cell, which is twice as large as the crystal's primitive cell and folds its bands. On this structure r²SCAN's gap is 2.38 eV, and its least direct gap is 2.55 eV."]}, "run_times": {"this_calculation": ["r²SCAN single point, 17 runs: from 2 s (3 atoms, 108 k-points, light settings) to 21 s (6 atoms, 289 k-points, spin-polarised) on 4 vCPUs, summing to 2.2 min.", "r²SCAN relaxation, 2 runs (3 atoms, spin-polarised): 14 s (578 k-points, 2 steps) and 22 s (196 k-points, 10 steps) on 4 vCPUs (AMD EPYC).", "r²SCAN relaxation (6 atoms, 289 k-points, spin-polarised, 5 steps): 14 s on 16 vCPUs (AMD EPYC).", "r²SCAN0 single point, 4 runs (spin-polarised): from 17 s to 22 s (both of those: 3 atoms, 98 k-points) on 16 vCPUs (AMD EPYC), summing to 80 s.", "PBEsol+U single point, 2 runs (spin-polarised): 2 s (6 atoms, 25 k-points) and 2 s (3 atoms, 49 k-points) on 4 vCPUs.", "r²SCAN0 relaxation, 2 runs (spin-polarised): 79 s (6 atoms, 49 k-points, 5 steps) and 97 s (3 atoms, 98 k-points, 4 steps) on 16 vCPUs.", "r²SCAN single point with band energies, 3 runs (6 atoms, 289 k-points, spin-polarised): from 10 s (bands at 11 k-points) to 13 s (bands at 57 k-points) on 4 vCPUs (AMD EPYC), summing to 36 s.", "r²SCAN0 single point with band energies (6 atoms, 64 k-points, bands at 7 k-points, spin-polarised): 49 s on 16 vCPUs (AMD EPYC).", "Together these used 99 vCPU-minutes."]}}